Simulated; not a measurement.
{"formula": "Au2Ga", "space_group": "Cmc2_1", "property": "electric field gradients and quadrupole couplings", "method": {"name": "r²SCAN", "program": "dft", "known_error": "These runs use's own PAW data, which differ from the ground state's."}, "notes": ["The gradients are for atoms at rest. Vzz is the tensor's principal value of largest size. A coupling is the size of eQVzz/h, for the isotope's tabulated quadrupole moment Q (Stone, IAEA, INDC(NDS)-0833, 2021). A site's number counts its element's sites in the structure's order.", "Spin–orbit coupling is left out, which can move the gradients at and beside Au. In our tests it moved some heavy elements' by next to nothing, and Bi's in Bi₂Se₃ by over half.", "The remaining notes are on the crystal's structure and ground state.", "A real form can lie above another if it is made at high pressure or temperature. DFT can also misrank two forms, as r²SCAN puts rutile above anatase, and hcp Co above bcc."], "caution": "Some of these results are doubtful; see the notes after them.", "structure": {"cell": {"a": 3.362, "b": 17.85, "c": 6.875}, "sites": [["Au", "4a", 0, 0.0356, 0], ["Au", "4a", 0, 0.1771, 0.4011], ["Au", "4a", 0, 0.3298, 0.5458], ["Au", "4a", 0, 0.4137, 0.1761], ["Ga", "4a", 0, 0.2098, 0.7709], ["Ga", "4a", 0, 0.4405, 0.8035]], "relaxed_in": "r²SCAN", "starting_structure": "a measured one from the Crystallography Open Database"}, "values": {"sites": {"Au1": {"Vzz_1e21_V_per_m2": -4.03, "asymmetry": 0.41, "Vzz_axis": "at 72° to its shortest bond (to Ga)", "isotope": "197Au", "quadrupole_coupling_size_MHz": 53.4, "highest_NQR_line_MHz": 27.4}, "Au2": {"Vzz_1e21_V_per_m2": 8.3, "asymmetry": 0.67, "Vzz_axis": "along a", "isotope": "197Au", "quadrupole_coupling_size_MHz": 110, "highest_NQR_line_MHz": 58.8}, "Au3": {"Vzz_1e21_V_per_m2": 11.9, "asymmetry": 0.18, "Vzz_axis": "along a", "isotope": "197Au", "quadrupole_coupling_size_MHz": 157, "highest_NQR_line_MHz": 78.8}, "Au4": {"Vzz_1e21_V_per_m2": -7.9, "asymmetry": 0.82, "Vzz_axis": "at 23° to its shortest bond (to Ga)", "isotope": "197Au", "quadrupole_coupling_size_MHz": 104, "highest_NQR_line_MHz": 57.8}, "Ga1": {"Vzz_1e21_V_per_m2": -4.16, "asymmetry": 0.87, "isotope": "69Ga", "quadrupole_coupling_size_MHz": 17.2, "highest_NQR_line_MHz": 9.61}, "Ga2": {"Vzz_1e21_V_per_m2": 5.03, "asymmetry": 0.27, "isotope": "69Ga", "quadrupole_coupling_size_MHz": 20.8, "highest_NQR_line_MHz": 10.5}}}, "ground_state": {"method": "r²SCAN", "program": "dft", "energy_above_hull_meV_per_atom": 20, "magnetic_order": "none"}, "notes_on_the_results": {"notes": ["By Löwdin's projections in the DFT code, Au2's d orbitals hold 9.65 electrons, and dxy + dx²−y² − (dxz + dyz)/2 − dz² is −0.04, with z along the axis of Vzz; Au3's d orbitals hold 9.63 electrons, and dxy + dx²−y² − (dxz + dyz)/2 − dz² is −0.05, with z along the axis of Vzz; Au4's d orbitals hold 9.68 electrons, and dxy + dx²−y² − (dxz + dyz)/2 − dz² is +0.03, with z along the axis of Vzz. These counts move charge from anions to cations, so they compare only between sites with like neighbours, and to about 0.03 electron. A positive imbalance makes Vzz more positive, but uneven p orbitals, which aren't counted, often outweigh it.", "The gradient at Au1, Au2, Au3 and Au4 is less sure than the known error says. Those of linear gold(I) were 11 to 38% too small, and those of square-planar gold(III) up to 1.9 mm/s off, most of all where the measured one is near zero.", "At Ga1 and Ga2, a coarser mesh of k-points may change the gradient by up to a quarter, or by 0.04 × 10²¹ V/m² where it is small.", "Where the asymmetry is near 1, Vzz's sign and axis say little.", "The remaining notes are on the crystal's structure and ground state.", "Another structure of this formula, one from Alexandria in space group P2_1/m, lies 18 meV per atom below the crystal."]}, "run_times": {"this_property": ["r²SCAN single point with electric field gradients (12 atoms, 960 k-points): 3.2 min on 4 vCPUs (Intel Xeon).", "r²SCAN single point with electric field gradients on a coarser k-mesh as a check (12 atoms, 400 k-points): 96 s on 4 vCPUs (Intel Xeon).", "r²SCAN single point (12 atoms, 400 k-points): 67 s on 4 vCPUs (AMD EPYC).", "Together these used 24 vCPU-minutes."]}}